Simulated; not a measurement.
{"material": "amorphous SiO₂/largely crystalline HfO₂ with an oxide layer of 50% Ho and 50% W", "family": "dipole layers between amorphous silica and largely crystalline hafnia", "design": {"dopant": "W", "codopant": "Ho", "share": 50}, "added_cations_1e14_per_cm2": {"Ho": 3.63, "W": 3.63}, "method": "Learned potentials made this structure. NEP89 quenched the two films, and PET-MAD relaxed them, and then, with every mass set to 25 u, melted the middle of the stack at 5000 K, held it at 3200 K for 4.5 ps, cooled it to 1400 K in 9 ps and then to 100 K, and relaxed it. r²SCAN in our DFT code at 500 eV (PAW, Γ point, dipole correction) then relaxed it for up to 12 steps, towards 0.12 eV/Å. Atoms tagged 0 stayed where the potentials put them, and those tagged 2 moved as one body. The undoped stacks' and crystalline oxides' values were calculated beforehand in our DFT code, with the same PAW files. A threshold shift is the vacuum step of a blank, which is the same stack with a layer of HfO₂, less this stack's. The learned potential is poor for open 4f shells, so it melted Y in place of Ho, and only the DFT relaxation tells the two apart. There Ho is trivalent, with its 4f electrons held in the core, so their levels are left out of the gap.", "check_against_measurements": "This method missed its check: for six elements, differences between mean shifts were 0.32 V off, where 0.25 was allowed and predicting no change gives 0.44. That supports a large change's direction, and not its size. The other quantities are unchecked. No measured shift was compared for Ho. No measured shift was compared for W.", "limits": "There is no silicon channel, gate metal or fixed charge, and the layer was put at the interface by hand. The potentials have no explicit long-range electrostatics. PET-MAD's energies favour large dipoles more than r²SCAN's do, so it probably exaggerates differences between layers. The slab's free faces can set its gap. The melt's height is fixed by an assumed volume for each oxide, which the added thickness mostly repeats.", "note": "This is one small glass. Its step scatters from glass to glass by 0.6 to 1.2 V, depending on the layer, so only the mean of many is a prediction. A state's shares are as our DFT code divides it among the atoms, and another division would give other shares.", "caution": "Some of these results are doubtful; see the notes after them.", "zero_of_the_shifts": "The blank only adds HfO₂ to HfO₂, which should shift nothing, yet its vacuum step lies 0.26 ± 0.05 V from that of the stack with no layer, for an unknown cause. So the zero of these shifts is unsure by about that much, and those from the blank were mostly more negative than the measured ones. This layer's mean shift is negative from the blank and positive from the stack with no layer, so the calculation doesn't show which way it moves a threshold.", "threshold_shift_of_all_cells_V": {"mean": -0.226, "standard_error": 0.082, "cells": 126, "mean_from_the_stack_with_no_layer": 0.037}, "r2SCAN": {"vacuum_step_hafnia_less_silica_eV": -1.433, "slab_gap_eV": 2.775, "highest_filled_state_shares": {"O": 0.95, "Si": 0.0, "Hf": 0.05, "W": 0.0, "Ho": 0.0}, "lowest_empty_state_shares": {"O": 0.42, "Si": 0.01, "Hf": 0.03, "W": 0.53, "Ho": 0.01}, "threshold_shift_V": -0.421, "largest_force_left_eV_per_angstrom": 0.097, "dopants": {"Ho": {"effective_coordination_number": 5.09, "oxygen_bond_angstrom": 2.234, "share_of_its_oxygens_on_Si": 0.55, "share_of_its_oxygens_on_Hf": 0.4}, "W": {"effective_coordination_number": 4.29, "oxygen_bond_angstrom": 1.814, "share_of_its_oxygens_on_Si": 0.06, "share_of_its_oxygens_on_Hf": 0.61}}, "Si_O_Si_bridges": 42, "oxygens_on_one_Si": 12, "O_O_bonds": 0}, "structure_from_the_learned_potentials": {"cell_angstrom": [10.5, 10.5, 30.0], "elements": "O O O O O O O O O O Si O O Si O Si O Si Si Si O O Si O Si Si O O O O O O O O O Si Si Si Si O O O O Si Si Si Si O O O O O O Si O Si Si Si O Si Si O O O Si O O O O O O O Hf O O Hf O O O Hf Hf O Hf O Hf Hf Hf Hf O Hf O O Hf O O O Hf Hf Hf O O O O O O O O O O O O Hf Hf O Hf Hf O O O Hf O O Hf O O O O O Hf O O O O O O Hf O O Hf O O O O Hf O O O O W W W Ho O O O O O O Ho O O O O O Ho W Ho O O O", "tags": "00000010100110011001011100111000000101111111001101010010101110101011111111121122221111221121212211222221111222121122121111112121212212212211222211111111111111111111111111", "positions_angstrom": [[5.554, 1.892, 6.353], [6.562, 4.452, 5.845], [10.26, 9.547, 7.79], [0.335, 1.472, 8.909], [4.855, 10.169, 7.718], [3.696, 0.195, 5.377], [8.442, 8.342, 10.466], [0.95, 10.071, 5.464], [9.89, 8.34, 12.676], [6.982, 8.707, 7.818], [5.445, 3.518, 6.647], [0.961, 9.22, 17.161], [8.983, 2.264, 11.142], [2.313, 3.588, 6.281], [0.058, 5.784, 8.056], [3.501, 7.4, 9.853], [7.978, 3.497, 14.275], [0.138, 5.9, 6.442], [1.889, 1.726, 8.513], [3.234, 10.061, 11.735], [4.656, 7.613, 8.623], [2.277, 6.412, 9.339], [6.738, 6.17, 16.425], [9.059, 4.656, 12.136], [2.177, 0.62, 5.837], [10.296, 10.442, 9.119], [8.234, 3.995, 9.593], [1.278, 0.913, 15.586], [9.33, 5.74, 14.583], [8.821, 9.131, 5.76], [3.919, 3.954, 6.189], [5.776, 3.847, 8.237], [0.394, 7.495, 6.092], [2.238, 0.575, 7.445], [6.264, 9.827, 5.577], [7.21, 9.08, 11.203], [7.304, 8.705, 6.205], [4.646, 1.935, 10.418], [0.724, 5.844, 9.53], [0.078, 6.914, 10.531], [6.319, 1.79, 10.07], [6.24, 5.414, 10.323], [3.735, 9.171, 12.972], [4.99, 5.043, 11.283], [7.601, 5.665, 6.287], [6.919, 4.729, 9.041], [9.29, 4.348, 13.71], [4.436, 0.686, 11.43], [7.612, 5.646, 7.91], [4.109, 6.463, 11.105], [9.173, 5.46, 5.841], [8.677, 0.429, 9.325], [2.057, 3.175, 7.828], [10.387, 9.056, 6.248], [0.26, 9.555, 10.37], [5.102, 0.3, 6.233], [7.537, 3.375, 15.801], [5.566, 8.991, 8.583], [0.3, 4.366, 10.207], [9.954, 8.295, 11.08], [7.851, 1.218, 10.492], [7.103, 7.134, 5.75], [5.285, 5.191, 12.887], [1.957, 2.213, 5.415], [9.329, 3.826, 10.754], [1.336, 4.87, 5.931], [5.968, 9.208, 10.147], [8.254, 6.451, 16.932], [4.535, 3.517, 10.931], [3.114, 8.879, 10.468], [3.252, 1.745, 9.497], [7.582, 0.103, 11.66], [4.031, 4.316, 14.28], [1.661, 1.658, 20.949], [8.185, 10.022, 20.94], [1.279, 7.025, 23.091], [8.664, 3.478, 16.948], [6.428, 3.362, 18.76], [8.279, 5.659, 24.566], [10.029, 4.36, 24.195], [4.781, 1.776, 23.094], [4.781, 5.656, 24.563], [10.108, 5.248, 20.492], [10.031, 3.31, 19.615], [1.493, 2.834, 19.405], [4.752, 4.37, 18.287], [6.527, 9.609, 24.193], [6.532, 4.363, 24.194], [1.399, 6.544, 16.493], [6.455, 0.34, 20.364], [6.528, 8.136, 22.801], [3.312, 3.076, 18.246], [1.278, 1.774, 23.095], [1.024, 6.9, 21.043], [1.278, 8.465, 24.616], [8.277, 0.407, 24.57], [2.89, 6.274, 20.49], [6.368, 3.771, 20.829], [10.027, 9.61, 24.194], [3.03, 2.886, 22.809], [10.029, 2.886, 22.807], [8.276, 8.466, 24.613], [4.782, 3.216, 24.62], [3.42, 6.153, 18.465], [2.844, 8.332, 19.824], [4.628, 4.64, 20.254], [9.741, 0.925, 17.936], [4.776, 0.407, 24.566], [10.029, 8.136, 22.804], [3.029, 8.137, 22.804], [7.176, 0.764, 18.612], [8.278, 7.024, 23.088], [2.622, 10.371, 20.252], [7.828, 2.19, 20.788], [4.778, 7.025, 23.089], [3.03, 4.36, 24.196], [9.967, 6.021, 18.714], [1.28, 5.655, 24.564], [6.437, 4.565, 16.065], [7.926, 6.846, 19.048], [6.688, 8.38, 19.376], [2.217, 0.904, 18.417], [9.737, 8.994, 20.84], [5.931, 10.056, 14.596], [8.28, 3.217, 24.62], [6.41, 7.082, 15.159], [10.026, 5.607, 22.608], [8.768, 7.134, 20.929], [8.279, 1.774, 23.095], [0.77, 9.845, 20.092], [1.278, 3.214, 24.623], [3.021, 0.358, 22.609], [3.954, 8.172, 16.987], [3.029, 5.609, 22.609], [10.025, 0.358, 22.61], [4.754, 8.105, 19.081], [4.778, 8.464, 24.617], [6.526, 0.358, 22.609], [8.333, 2.328, 18.766], [4.65, 10.049, 19.714], [1.276, 0.406, 24.568], [6.531, 5.608, 22.606], [6.532, 2.887, 22.806], [3.027, 9.612, 24.194], [4.728, 7.101, 20.908], [2.886, 2.897, 15.389], [0.983, 3.088, 17.284], [6.834, 1.918, 16.077], [5.427, 1.073, 15.234], [9.844, 9.686, 17.417], [3.153, 6.641, 16.508], [10.171, 5.144, 16.726], [7.904, 4.993, 20.124], [0.045, 3.446, 14.092], [8.978, 9.273, 15.902], [1.645, 4.609, 20.247], [3.484, 6.494, 14.676], [4.073, 0.834, 16.373], [4.993, 7.606, 13.39], [5.173, 1.924, 20.998], [5.991, 6.315, 17.906], [3.982, 4.945, 16.395], [5.0, 2.322, 14.03], [9.233, 8.577, 18.751], [1.622, 2.106, 13.529], [2.231, 1.829, 16.743], [8.527, 7.851, 14.201], [2.703, 3.934, 13.049], [1.977, 0.489, 12.138], [6.913, 8.217, 12.555]]}, "structure_after_r2SCAN": {"cell_angstrom": [10.5, 10.5, 30.0], "elements": "O O O O O O O O O O Si O O Si O Si O Si Si Si O O Si O Si Si O O O O O O O O O Si Si Si Si O O O O Si Si Si Si O O O O O O Si O Si Si Si O Si Si O O O Si O O O O O O O Hf O O Hf O O O Hf Hf O Hf O Hf Hf Hf Hf O Hf O O Hf O O O Hf Hf Hf O O O O O O O O O O O O Hf Hf O Hf Hf O O O Hf O O Hf O O O O O Hf O O O O O O Hf O O Hf O O O O Hf O O O O W W W Ho O O O O O O Ho O O O O O Ho W Ho O O O", "tags": "00000010100110011001011100111000000101111111001101010010101110101011111111121122221111221121212211222221111222121122121111112121212212212211222211111111111111111111111111", "positions_angstrom": [[5.554, 1.892, 6.353], [6.562, 4.452, 5.845], [10.26, 9.547, 7.79], [0.335, 1.472, 8.909], [4.855, 10.169, 7.718], [3.696, 0.195, 5.377], [8.397, 8.267, 10.416], [0.95, 10.071, 5.464], [9.775, 8.242, 12.64], [6.982, 8.707, 7.818], [5.445, 3.518, 6.647], [0.683, 8.911, 16.867], [8.975, 2.208, 11.114], [2.313, 3.588, 6.281], [0.058, 5.784, 8.056], [3.492, 7.354, 9.81], [7.833, 3.242, 14.014], [0.138, 5.9, 6.442], [1.889, 1.726, 8.513], [3.168, 9.996, 11.642], [4.656, 7.613, 8.623], [2.284, 6.34, 9.325], [6.526, 5.841, 16.196], [8.944, 4.615, 11.999], [2.177, 0.62, 5.837], [10.296, 10.442, 9.119], [8.213, 3.897, 9.499], [1.101, 0.646, 15.269], [9.105, 5.532, 14.455], [8.821, 9.131, 5.76], [3.919, 3.954, 6.189], [5.776, 3.847, 8.237], [0.394, 7.495, 6.092], [2.238, 0.575, 7.445], [6.264, 9.827, 5.577], [7.177, 9.004, 11.179], [7.304, 8.705, 6.205], [4.64, 1.87, 10.401], [0.725, 5.803, 9.522], [0.087, 6.877, 10.52], [6.31, 1.715, 10.074], [6.276, 5.392, 10.344], [3.579, 9.094, 12.899], [4.986, 4.99, 11.239], [7.601, 5.665, 6.287], [6.919, 4.729, 9.041], [9.124, 4.178, 13.544], [4.399, 0.601, 11.383], [7.612, 5.646, 7.91], [4.118, 6.425, 11.065], [9.173, 5.46, 5.841], [8.67, 0.404, 9.302], [2.057, 3.175, 7.828], [10.387, 9.056, 6.248], [0.198, 9.519, 10.368], [5.102, 0.3, 6.233], [7.347, 3.075, 15.527], [5.566, 8.991, 8.583], [0.282, 4.315, 10.166], [9.904, 8.238, 11.046], [7.838, 1.149, 10.484], [7.103, 7.134, 5.75], [5.21, 5.08, 12.843], [1.957, 2.213, 5.415], [9.304, 3.758, 10.661], [1.336, 4.87, 5.931], [5.943, 9.209, 10.138], [8.032, 6.084, 16.733], [4.555, 3.465, 10.872], [3.073, 8.828, 10.385], [3.255, 1.727, 9.473], [7.595, 0.016, 11.648], [3.897, 4.066, 14.08], [1.428, 1.268, 20.674], [7.969, 9.585, 20.694], [1.04, 6.593, 22.82], [8.438, 3.184, 16.701], [6.159, 2.966, 18.478], [8.04, 5.228, 24.296], [9.791, 3.928, 23.925], [4.543, 1.344, 22.823], [4.543, 5.225, 24.292], [9.859, 4.854, 20.226], [9.781, 2.928, 19.35], [1.225, 2.453, 19.142], [4.503, 4.018, 18.036], [6.289, 9.177, 23.922], [6.293, 3.932, 23.923], [1.166, 6.224, 16.262], [6.248, -0.097, 20.075], [6.289, 7.704, 22.53], [3.043, 2.755, 17.981], [1.04, 1.342, 22.824], [0.771, 6.519, 20.778], [1.039, 8.033, 24.345], [8.038, -0.025, 24.299], [2.639, 5.897, 20.226], [6.108, 3.348, 20.565], [9.788, 9.179, 23.923], [2.791, 2.454, 22.538], [9.791, 2.454, 22.537], [8.037, 8.034, 24.342], [4.544, 2.785, 24.349], [3.194, 5.816, 18.22], [2.604, 7.96, 19.601], [4.389, 4.242, 19.994], [9.547, 0.629, 17.712], [4.537, -0.025, 24.295], [9.791, 7.704, 22.533], [2.79, 7.706, 22.533], [6.983, 0.358, 18.332], [8.04, 6.592, 22.818], [2.379, 9.997, 19.947], [7.582, 1.77, 20.502], [4.54, 6.593, 22.818], [2.792, 3.928, 23.925], [9.736, 5.653, 18.472], [1.041, 5.224, 24.293], [6.22, 4.252, 15.757], [7.671, 6.469, 18.814], [6.438, 8.011, 19.162], [1.994, 0.562, 18.12], [9.536, 8.584, 20.583], [5.722, 9.711, 14.4], [8.041, 2.785, 24.349], [6.225, 6.843, 14.997], [9.788, 5.176, 22.337], [8.531, 6.716, 20.673], [8.041, 1.342, 22.824], [0.511, 9.488, 19.757], [1.04, 2.782, 24.352], [2.783, -0.073, 22.338], [3.706, 7.885, 16.786], [2.79, 5.177, 22.338], [9.786, -0.074, 22.339], [4.507, 7.735, 18.84], [4.54, 8.033, 24.346], [6.288, -0.073, 22.338], [8.075, 1.978, 18.494], [4.403, 9.682, 19.418], [1.037, -0.026, 24.297], [6.292, 5.177, 22.335], [6.293, 2.455, 22.535], [2.789, 9.18, 23.923], [4.485, 6.698, 20.657], [2.714, 2.626, 15.15], [0.746, 2.77, 16.998], [6.679, 1.601, 15.791], [5.243, 0.763, 14.995], [9.588, 9.374, 17.236], [2.919, 6.362, 16.265], [9.964, 4.82, 16.502], [7.658, 4.569, 19.847], [-0.099, 3.322, 13.946], [8.666, 9.023, 15.741], [1.397, 4.225, 19.971], [3.295, 6.295, 14.459], [3.902, 0.581, 16.149], [4.854, 7.516, 13.31], [4.94, 1.502, 20.727], [5.752, 5.94, 17.664], [3.757, 4.674, 16.149], [4.833, 2.047, 13.827], [8.986, 8.192, 18.518], [1.438, 1.962, 13.341], [2.02, 1.538, 16.474], [8.366, 7.621, 14.067], [2.573, 3.739, 12.84], [1.897, 0.433, 11.929], [6.809, 8.081, 12.47]]}, "notes_on_the_results": {"known_limit": "Where our DFT code holds a lanthanide's 4f shell in the core, it uses pslibrary's PAW files with an added f projector. That projector was set by agreement with VASP, so a repeat in VASP isn't wholly independent. "}, "run_times": ["melt and quench of 2 cells with the learned potential PET-MAD, 64 runs (170 atoms): 2,266 to 6,085 s each on 4 vCPUs (AMD EPYC, Intel Xeon).", "r²SCAN relaxation in our DFT code, 127 runs (170 atoms): 151 to 2,371 s each on 16 vCPUs (AMD EPYC, Intel Xeon).", "HSE06 single point in our DFT code, 4 runs (170 atoms): 523 to 592 s each on 16 vCPUs (AMD EPYC)."]}